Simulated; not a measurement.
{"formula": "Ba2Ca2P2O", "space_group": "I4/mmm", "property": "spin–orbit splittings at the band edges", "method": {"name": "r²SCAN with spin–orbit coupling", "program": "dft", "known_error": "In our tests on 11 semiconductors with no atom heavier than tellurium, r²SCAN's split-off energies were typically 5% under the measured ones (in Carrier and Wei, arXiv:cond-mat/0403409), while its gaps are usually too narrow, and its spin splittings have had only one test against measurement (Sakano et al., arXiv:1205.3005)."}, "notes": ["The bands, and so the gap, were made self-consistent with spin–orbit coupling, with no atom moved.", "The crystal has an inversion, which with time reversal keeps every level twofold, so no band's spins are split.", "Coordinates of k are in the reciprocal axes of the conventional cell."], "caution": "The crystal's structure or ground state is in some doubt; see the notes after the results.", "values": {"r²SCAN_gap_without_the_coupling_eV": 0.8, "r²SCAN_gap_with_the_coupling_eV": 0.75, "valence_top_at": "zone-boundary point k = (0, 0, 1)", "conduction_bottom_at": "zone-boundary point k = (0, 0, 1)", "valence_spin_splitting_meV": 0, "valence_spin_splitting_coefficient_α_eV_Å": 0, "conduction_spin_splitting_meV": 0, "conduction_spin_splitting_coefficient_α_eV_Å": 0}, "structure": {"cell": {"a": 4.629, "c": 16.609}, "sites": [["Ba", "4e", 0, 0, 0.1706], ["Ca", "4c", 0, 0.5, 0], ["P", "4e", 0, 0, 0.3759], ["O", "2a", 0, 0, 0]], "relaxed_in": "r²SCAN+rVV10", "starting_structure": "a calculated one, made by putting other elements into a structure from the Materials Project or the Crystallography Open Database and relaxing it with the learned potential PET-OMat"}, "ground_state": {"method": "r²SCAN+rVV10", "program": "dft", "energy_above_hull_meV_per_atom": 0, "magnetic_order": "none"}, "notes_on_the_results": {"notes": ["Without the coupling, neither edge is a threefold level that lies clear of the other bands, so no split-off energy is given.", "The remaining notes are on the crystal's structure and ground state.", "At its size, the gap in r²SCAN+rVV10 is typically 20 to 40% too narrow, by our tests, and can be under half the real one."]}, "run_times": {"this_property": ["r²SCAN single point, 2 runs (7 atoms): 8 s (75 k-points) and 11 s (243 k-points) on 4 vCPUs (AMD EPYC).", "r²SCAN single point with band energies, 2 runs (7 atoms, 147 k-points): 8 s (bands at 3 k-points) and 16 s (bands at 88 k-points) on 4 vCPUs (AMD EPYC).", "r²SCAN+SOC single point with band energies (7 atoms, 100 k-points, with a search for the band edges over many further k-points): 10 s on 16 vCPUs (AMD EPYC).", "Together these used 5.5 vCPU-minutes."]}}